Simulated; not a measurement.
{"formula": "Ti3O3N2", "space_group": "Cm", "property": "point defect", "of": {"defect": "Cl on O's site", "site": ["O", "2a", 0.9099, 0, 0.559]}, "method": {"name": "HSE06 supercell at one k-point, with the atoms held where r²SCAN left them after a search in PBEsol, and corrected for its size", "program": "VASP 6.6.1, with our DFT code for the band gap and the permittivities, and pydefect 0.10.1 for the correction"}, "notes": ["Only the nearest neighbours are listed, so longer bonds may be left out.", "A shallow level's depth isn't the hybrid's own, since the model takes its mass and permittivity from the study in r²SCAN. In such a compound of Ti, HSE06's gap may be too wide as well as too narrow, and the levels' depths err with it.", "The remaining notes are on the crystal's structure and ground state.", "The gap in r²SCAN is typically 20 to 30% too narrow, by our tests."], "caution": "Some of these results are doubtful; see the notes after them.", "structure": {"cell": {"a": 9.812, "b": 3.777, "c": 9.899, "beta": 90.57}, "sites": [["Ti", "2a", 0, 0, 0], ["Ti", "2a", 0.0079, 0, 0.3932], ["Ti", "2a", 0.0652, 0, 0.6951], ["Ti", "2a", 0.675, 0, 0.1936], ["Ti", "2a", 0.7204, 0, 0.4966], ["Ti", "2a", 0.73, 0, 0.8882], ["O", "2a", 0.1121, 0, 0.1842], ["O", "2a", 0.5503, 0, 0.0184], ["O", "2a", 0.6155, 0, 0.6898], ["O", "2a", 0.8186, 0, 0.3256], ["O", "2a", 0.909, 0, 0.8215], ["O", "2a", 0.9099, 0, 0.559], ["N", "2a", 0.1694, 0, 0.8663], ["N", "2a", 0.1708, 0, 0.5209], ["N", "2a", 0.5591, 0, 0.3649], ["N", "2a", 0.8192, 0, 0.0599]], "relaxed_in": "r²SCAN", "starting_structure": "a calculated one from the Alexandria database"}, "values": {"host_band_gap_eV": 2.98, "stable_charges": [1, 0], "transition_levels": [{"charges": "+1/0", "above_valence_band_eV": 2.96, "below_conduction_band_eV": 0.01, "kind": "shallow donor"}]}, "ground_state": {"method": "r²SCAN", "program": "our DFT code", "energy_above_hull_meV_per_atom": 36, "magnetic_order": "none"}, "notes_on_the_results": {"notes": ["Charges from +1 to −1 were calculated, in a supercell of 80 atoms whose images lie 9.8 Å apart. There, at one mean-value k-point, away from Γ, VASP relaxed twelve defect structures with PBEsol, and then, with r²SCAN, the best at each charge that the defect held. A relaxation stops, often at its first step in the second functional, once it is predicted to gain under 4 meV more in the first or 8 meV in the second, and that gain is counted. One that runs out of steps may have up to 50 meV left. The size correction (after Kumagai and Oba) uses a static permittivity of 26 to 57 by axis. Of three sites it is on the one that is lowest at a charge of +1, by 0.64 and 0.96 eV in PBEsol. Its other charges were started only there, and on another site its levels may differ. Of the six sites that O has, only three were calculated.", "VASP then ran HSE06 on two of the defect's structures and on the perfect cell, with the atoms held. Those are the states that were stable in r²SCAN or might become so, and the hybrid hasn't tested any other charge. The valence-band top is the perfect cell's highest level, moved by r²SCAN's step from its k-point to the true top, and the gap of 3.0 eV is HSE06's by our DFT code.", "As the Fermi level rises through the gap, the defect's charge goes from +1 to 0. (+1/0) is shallow: no deeper state of its electron was found, and a hydrogen-like model with a calculated band mass of 1.3 free-electron masses binds it by roughly 0.013 eV. No negative state was found to be stable in the gap.", "Counting from the valence-band top, the study from r²SCAN's energies, in the same gap, has (+1/0) shallow, about 0.013 eV from the conduction-band bottom by a hydrogen-like model.", "At a charge of +1, it has 3 Ti at 2.36 to 2.52 Å, 3 O at 2.63 to 2.79 Å and 2 N at 2.67 to 2.82 Å, where O had 3 Ti at 1.91 to 2.02 Å, 2 O at 2.47 to 2.60 Å and 1 N at 2.59 Å, and lies 0.9 Å off the site.", "In HSE06 some of the charge is in a band at a charge of 0, so that state is left out.", "At a charge of −1 the extra electrons spread widely from each of the search's usual starting structures that settled in PBEsol, whose conduction band lies too low. So four distorted starting structures were relaxed again at a k-point where that band lies 0.06 eV higher. None gave a settled structure with those electrons localised in the gap. A DX centre isn't ruled out.", "These further numbers aren't settled. A state at a charge of 0 isn't counted, since some of the charge is in a band. If it is counted, then by HSE06's own states, at +1 and 0, (+1/0) lies 0.05 eV below the conduction-band bottom. The energy of so spread an electron depends on the cell. At its one k-point, the perfect crystal's lowest empty level lies 0.18 eV above the conduction-band bottom, and the electron gains up to 0.14 eV by exchange with itself.", "The remaining notes are on the crystal's structure and ground state.", "Another structure of this formula, one from the Materials Project in space group Cm too but with its atoms arranged differently, lies 26 meV per atom below the crystal."], "on_the_method": {"known_error": "Twenty donors' levels were 0.13 eV from measured ones on average, but the eight deeper than 0.1 eV were 0.3 off and the worst 1.2."}}, "run_times": {"this_property": ["Our DFT code, r²SCAN single point (16 atoms, 48 k-points): 12 s on 4 vCPUs (AMD EPYC).", "Our DFT code, HSE06 single point with band energies (16 atoms, 60 k-points, bands at 4 k-points): 2.1 min on 16 vCPUs (AMD EPYC).", "Our DFT code, r²SCAN single point with band energies (16 atoms, 108 k-points, bands at 4 k-points): 21 s on 4 vCPUs (AMD EPYC).", "Our DFT code, r²SCAN DFPT Γ-point phonons, permittivity and Born charges with their ground state (16 atoms, 80 k-points, further k-points of its own for the field's response): 61 s on 16 vCPUs (AMD EPYC).", "pydefect, finite-size charge corrections, 14 runs: 2 to 3 s each on 4 vCPUs, summing to 35 s.", "Its runs, timed or not, include those on the perfect crystal, and the semilocal search for the defect's structures."]}}